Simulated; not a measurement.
{"formula": "BaSr2MnO5", "space_group": "I4/mcm", "property": "magnetic ground state among collinear orders", "method": {"name": "r²SCAN+U (U = 1.7 eV on Mn)", "program": "dft", "known_error": "On oxides and halides with a U in our tests, it told rightly whether a magnet has a net moment or is an antiferromagnet in 158 of 184, missed measured ordered moments by 0.3 μB on average, and gave an order to 10 of 11 that really have none. Its competing phases and elements may have used any of our builds. Put on one zero, their energies agreed within 0.13 meV per atom in nine of ten, but about one magnetic run in fifty ended in another state."}, "notes": ["The moments are spins alone, and a site's is that within a sphere whose radius is about 0.4 of its atom's shortest bond.", "In our tests on oxides, the gap in r²SCAN with a U missed measured ones by 0.5 eV on average, and was about as often too wide as too narrow."], "caution": "Some of these results are doubtful; see the notes after them.", "values": {"magnetic_order": "antiferromagnetic", "kind_of_order_is_decided_in_this_method": true, "net_moment_μB_per_formula_unit": 0.0, "site_moments_μB": {"Mn": [2.35, -2.35]}, "list_of_orders": [{"order": "the ground state's order (spins opposed in all of the Mn–Mn pairs at 4.91 Å and all at 5.76 Å)", "energy_meV_per_magnetic_atom": -7.9}, {"order": "spins opposed in half of the Mn–Mn pairs at 4.91 Å and all at 5.76 Å", "energy_meV_per_magnetic_atom": -7.6}, {"order": "spins opposed in none of the Mn–Mn pairs at 4.91 Å and all at 5.76 Å", "energy_meV_per_magnetic_atom": -6.8}, {"order": "spins opposed in half of the Mn–Mn pairs at 4.91 Å and half at 5.76 Å", "energy_meV_per_magnetic_atom": -3.7}, {"order": "parallel spins", "energy_meV_per_magnetic_atom": 0}]}, "structure": {"cell": {"a": 6.938, "c": 11.521}, "sites": [["Ba", "4a", 0, 0, 0.25], ["Sr", "8h", 0.178, 0.678, 0], ["Mn", "4b", 0, 0.5, 0.25], ["O", "4c", 0, 0, 0], ["O", "16l", 0.1324, 0.6324, 0.3544]], "relaxed_in": "r²SCAN+U (U = 1.7 eV on Mn)", "starting_structure": "a calculated one from the Alexandria database"}, "ground_state": {"method": "r²SCAN+U", "program": "dft", "energy_above_hull_meV_per_atom": 75}, "notes_on_the_results": {"notes": ["By their coarse meshes of k-points, the list's energies can be several meV off.", "Spins are opposed in all of the Mn–Mn pairs at 4.91 Å and in all at 5.76 Å. The spins form alternating (101) layers, 3.0 Å apart.", "This is the lowest state found from eight collinear starts. The list's distances and energies, per Mn, are from rougher runs with fewer k-points, on the structure relaxed from parallel spins. With the full k-points, and relaxed only where that promised a gain, this state lies 7.9 meV per Mn below parallel spins. Relaxing this order promised next to no gain, so its structure is the one to which the parallel start relaxed. The list leaves out further states, from 0.0 up.", "The electrons with a U may settle in several states, and this is the lowest that a search found in this cell."]}}